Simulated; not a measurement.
{"formula": "CsRb2TeF", "space_group": "P4/mmm", "property": "relaxed structure and formation energy", "method": {"name": "r²SCAN+rVV10", "program": "dft"}, "notes": ["A learned potential took the relaxation's first steps, and DFT finished it. No distortion of lower symmetry was looked for, except any that an order of spins or orbitals brings, so the crystal may be unstable against one.", "The values with spin–orbit coupling rest on a further run, with no atom moved. All the others leave it out.", "The hull is built from a list of measured and predicted phases of these elements, in the same method. Most of those were relaxed by a learned potential and then loosely by DFT, which in a few left the potential's cell as it was.", "The formation energy is relative to bcc Cs, bcc Rb, trigonal Te and F₂ molecules.", "Our list of phases has no other structure of this formula, so none was compared.", "The gap in r²SCAN+rVV10 is typically 20 to 30% too narrow, by our tests.", "With spin–orbit coupling a gap in r²SCAN+rVV10 is usually too narrow, so it needn't be nearer the real one than the gap without."], "structure": {"cell": {"a": 5.55, "c": 5.658}, "sites": [["Cs", "1a", 0, 0, 0], ["Rb", "2e", 0, 0.5, 0.5], ["Te", "1c", 0.5, 0.5, 0], ["F", "1b", 0, 0, 0.5]], "relaxed_in": "r²SCAN+rVV10", "before_relaxation": {"source": "a calculated one from the Alexandria database", "space_group": "P4/mmm", "cell": {"a": 5.67, "c": 5.806}, "sites": [["Cs", "1a", 0, 0, 0], ["Rb", "2e", 0, 0.5, 0.5], ["Te", "1c", 0.5, 0.5, 0], ["F", "1b", 0, 0, 0.5]]}}, "values": {"formation_energy_eV_per_atom": -1.938, "energy_above_hull_meV_per_atom": 14, "cohesive_energy_eV_per_atom": 3.1, "band_gap_eV": 2.64, "gap_is_direct": true, "least_direct_gap_eV": 2.64, "density_g_per_cm3": 4.29, "volume_Å3_per_atom": 34.86, "magnetic_order": "none", "formation_energy_with_spin_orbit_eV_per_atom": -1.935, "band_gap_with_spin_orbit_eV": 2.41, "least_direct_gap_with_spin_orbit_eV": 2.41, "dimensions_of_bonding": 3, "is_polar": false, "nearest_neighbours_Å": {"Rb–F": 2.78, "Cs–F": 2.83, "Cs–Te": 3.92}, "neighbours": {"Cs": "2 F at 2.83 Å (180° apart) and 4 Te at 3.92 Å [CsF₂Te₄ octahedron]", "Rb": "2 F at 2.78 Å (180° apart), 4 Rb at 3.92 Å, 4 Cs at 3.96 Å and 4 Te at 3.96 Å [RbF₂Te₄ octahedron]", "Te": "4 Cs at 3.92 Å and 8 Rb at 3.96 Å", "F": "4 Rb at 2.78 Å and 2 Cs at 2.83 Å"}, "lowest_mixture_of_other_formulas": [{"formula": "Rb3TeF", "space_group": "Pm-3m", "share_of_atoms": 0.667, "formation_energy_eV_per_atom": -1.942, "structure_is_from": "Alexandria"}, {"formula": "Cs3TeF", "space_group": "Pm-3m", "share_of_atoms": 0.333, "formation_energy_eV_per_atom": -1.971, "structure_is_from": "OQMD"}], "energy_above_that_mixture_meV_per_atom": 14}, "notes_on_the_results": {"notes": ["No moments survive from a start with parallel spins.", "The band gap is direct, at Γ."], "on_the_method": {"known_error": "On compounds with a large volume per atom in our tests, it missed measured formation enthalpies by 0.06 eV per atom and volumes by 1.7% on average. Its competing phases and elements may have used any of our builds. Put on one zero, their energies agreed within 0.13 meV per atom in nine of ten, but about one magnetic run in fifty ended in another state."}}, "run_times": {"relaxation_and_ground_state": ["The learned potential PET-MAD, first guess at the structure, which DFT may not use (5 atoms): 10 s on 4 vCPUs (Intel Xeon).", "r²SCAN+rVV10 single point, 3 runs (5 atoms): from 5 s (36 k-points) to 9 s (250 k-points) on 4 vCPUs (Intel Xeon), summing to 23 s.", "r²SCAN+rVV10 relaxation (5 atoms, 48 k-points, 5 steps): 10 s on 4 vCPUs (Intel Xeon).", "r²SCAN+rVV10 single point with band energies, 2 runs (5 atoms, 48 k-points): 5 s (bands at 3 k-points) and 15 s (bands at 42 k-points) on 4 vCPUs (Intel Xeon).", "r²SCAN+rVV10+SOC single point with band energies (5 atoms, 36 k-points, bands at 8 k-points): 11 s on 4 vCPUs (Intel Xeon).", "r²SCAN+rVV10+SOC single point with band energies (5 atoms, 36 k-points, with a search for the band edges over many further k-points): 11 s on 16 vCPUs (Intel Xeon).", "Together these used 7.9 vCPU-minutes."]}}